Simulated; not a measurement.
{"formula": "Li2Tl2NpTe4", "space_group": "C2/m", "property": "orbital make-up of the electronic states", "method": {"name": "r²SCAN+rVV10, with Löwdin's projections of the states", "program": "our DFT code", "known_error": "In our tests on 61 crystals, our DFT code and VASP agreed within 0.05 eV on a centre and 1 point on a share nine times in ten, but another choice of orbitals often changes a share by 10 to 60% of itself, and typically moves a centre by 0.1 eV, or by 0.3 for an early metal's d and 0.7 for a metal's p."}, "notes": ["Our DFT code projects the states on free atoms' orbitals, made orthogonal by Löwdin's method, and our own script averages over energy, so counts and shares are approximate.", "A shell's centre is the mean energy of the middle 80% of its filled states, over all its element's atoms, and its marks are the means around their 10% and 90% points. Its count includes its share of the bonds, so a formally empty shell has one too.", "In reality the 5f states of Np are much changed by spin–orbit coupling and by correlation, which are left out, so their figures are only a rough guide.", "The shares of the highest filled and the lowest empty state are means over any states that are degenerate with them. Those within 0.3 eV can differ, since a flatter band nearby can outweigh that state.", "The rest of the states lies in shells that aren't named, such as most elements' outer s, or in no orbital, as between the atoms. Most metals' empty p shells aren't projected on, so their neighbours' counts and shares take in part of that weight.", "The d shell of Np is wide enough to take in part of the neighbours' states, so its weight in the filled states can be too high.", "These states are calculated without spin–orbit coupling, which would split Te 5p and Tl 6p.", "The remaining notes are on the crystal's structure and ground state.", "A partly filled 5f shell has several states in r²SCAN, and a calculation can end in one that is up to 0.1 eV per atom above the lowest, with another gap and another ranking of the magnetic orders.", "The ground state's moments on neptunium are the spins alone, without the orbital moments that spin–orbit coupling brings. The real moments on neptunium, and their order, may be quite different, or they may vanish.", "With moments on an open 5f shell, the gap in r²SCAN+rVV10 was typically one to two thirds of HSE06's in our tests, both without spin–orbit coupling, which may narrow them.", "With spin–orbit coupling a gap in r²SCAN+rVV10 is usually too narrow, so it needn't be nearer the real one than the gap without.", "r²SCAN+rVV10 can choose the wrong magnetic order, or give one to a crystal that really has none."], "structure": {"cell": {"a": 16.26, "b": 4.499, "c": 8.136, "beta": 111.64}, "sites": [["Li", "4i", 0.3155, 0, 0.0074], ["Tl", "4i", 0.1372, 0, 0.5607], ["Np", "2a", 0, 0, 0], ["Te", "4i", 0.2018, 0, 0.1978], ["Te", "4i", 0.4865, 0, 0.2448]], "relaxed_in": "r²SCAN+rVV10", "starting_structure": "a calculated one from the Alexandria database"}, "values": {"filled_shells": {"Tl 6s": {"electrons_per_atom": 1.9, "centre_eV": -4.43, "lower_mark_eV": -5.3, "upper_mark_eV": -0.8}, "Tl 6p": {"electrons_per_atom": 1.0, "centre_eV": null, "lower_mark_eV": null, "upper_mark_eV": -0.8}, "Np 6d": {"electrons_per_atom": 2.4, "centre_eV": null, "lower_mark_eV": null, "upper_mark_eV": -0.8}, "Np 5f": {"electrons_per_atom": 4.0, "centre_eV": -0.83, "lower_mark_eV": -1.5, "upper_mark_eV": -0.3}, "Te 5s": {"electrons_per_atom": 1.7, "centre_eV": -9.96, "lower_mark_eV": -10.6, "upper_mark_eV": -8.6}, "Te 5p": {"electrons_per_atom": 4.5, "centre_eV": -1.42, "lower_mark_eV": -3.1, "upper_mark_eV": -0.3}}, "shares_within_0.3_eV_of_the_valence_band_top_percent": {"Te 5p": 66, "Np 5f": 22, "Tl 6s": 6, "Np 6d": 2, "Tl 6p": 1, "Te 5s": 1, "the rest": 2}, "shares_within_0.3_eV_of_the_conduction_band_bottom_percent": {"Np 5f": 77, "Te 5p": 15, "Tl 6p": 3, "Np 6d": 2, "Tl 6s": 1, "Te 5s": 1, "the rest": 2}, "shares_of_the_highest_filled_state_percent": {"Te 5p": 47, "Np 5f": 34, "Tl 6s": 15, "Tl 6p": 2, "Te 5s": 1, "the rest": 1}, "shares_of_the_lowest_empty_state_percent": {"Np 5f": 86, "Te 5p": 5, "Np 6d": 4, "Tl 6p": 2, "Te 5s": 1, "the rest": 1}}, "ground_state": {"method": "r²SCAN+rVV10", "program": "our DFT code", "energy_above_hull_meV_per_atom": 47, "magnetic_order": "antiferromagnetic"}, "notes_on_the_results": {"notes": ["Part of Tl 6p lies far down, among the s bands, which pull its lower mark down to −10.0 eV, and can pull its centre too, which comes out at −3.12 eV, so neither is given as a value.", "Part of Np 6d lies far down, among the s bands, which pull its lower mark down to −9.9 eV, and can pull its centre too, which comes out at −2.77 eV, so neither is given as a value.", "Energies are from the valence-band top, and states are counted down to −12 eV, or −17 for Tl 6s, Tl 6p, Np 6d, Te 5s and Te 5p. A shell may have gaps between its marks, so its centre is a mean and needn't be a level. Weight in a distant band can pull a mark far out, and the centre too."]}, "run_times": {"this_property": ["Our DFT code, r²SCAN+rVV10 single point with density of states (18 atoms, 4×4×4 k-mesh, 448-point k-mesh for the density of states, spin-polarised): 16 min on 16 vCPUs (Intel Xeon)."]}}